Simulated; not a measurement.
{"formula": "CsBr", "space_group": "Pm-3m", "property": "relaxed structure and ground state", "method": {"name": "PBEsol", "program": "dft", "in_general": "The crystal is relaxed with density functional theory in a plane-wave PAW code, using PBEsol, a GGA functional, with spin. DFT starts from a learned potential's guess (PET-MAD or PET-OMat) where that lies near the starting structure, and from the starting structure too where the guess goes far. A few collinear magnetic orders are tried wherever a moment survives, and the relaxation keeps the starting symmetry unless such an order lowers it. All this is at 0 K, for perfectly ordered crystals, without zero-point energy, spin–orbit coupling, a Hubbard U or long-range dispersion forces."}, "values": {"volume_Å3_per_atom": 38.17, "density_g_per_cm3": 4.63, "formation_energy_eV_per_atom": -1.782, "band_gap_eV": 4.45, "least_direct_gap_eV": 4.45, "magnetic_order": "none"}, "structure": {"cell": {"a": 4.242}, "sites": [["Cs", "1a", 0, 0, 0], ["Br", "1b", 0.5, 0.5, 0.5]], "relaxed_in": "PBEsol", "starting_structure": "a measured one from the Crystallography Open Database", "before_relaxation": {"space_group": "Pm-3m", "cell": {"a": 4.286}, "sites": [["Cs", "1a", 0, 0, 0], ["Br", "1b", 0.5, 0.5, 0.5]]}}, "measured": ["Measured at an unlisted temperature: a = 4.286 Å (Wyckoff, Crystal Structures, volume 1, 1963; COD 9008788). That cell is probably in the old kX units, and so may be 0.2% too short. The relaxed volume is 3.0% smaller."], "notes_on_the_results": {"notes": ["Relaxed CsBr: space group Pm-3m, 2 atoms in the primitive cell, 38.17 Å³ per atom, 4.63 g/cm³", "Neighbours: Cs has 8 Br at 3.67 Å [CsBr₈ cube]. Br has 8 Cs at 3.67 Å.", "Formation energy: −1.782 eV per atom, from bcc Cs (space group Im-3m) and solid Br₂ (space group Cmce).", "Magnetism: no moments survive from a start with parallel spins.", "Band gap (PBEsol): 4.45 eV, direct, at Γ."]}, "run_times": {"this_calculation": ["The learned potential PET-MAD, first guess at the structure, which DFT may not use (2 atoms): 14 s on 4 vCPUs (Intel Xeon).", "PBEsol single point (2 atoms, 108 k-points, spin-polarised): 1 s on 4 vCPUs (Intel Xeon).", "PBEsol relaxation, 2 runs (2 atoms): 2 s (108 k-points, 5 steps) and 2 s (500 k-points, 4 steps) on 4 vCPUs (Intel Xeon).", "PBEsol single point with band energies, 2 runs (2 atoms, 108 k-points): 1 s (bands at 48 k-points) and 1 s (bands at 2 k-points) on 4 vCPUs (Intel Xeon).", "Together these used 84 vCPU-seconds."]}}